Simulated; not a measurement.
{"material": "amorphous SiO₂/largely crystalline HfO₂ with an oxide layer of 75% Ga and 25% Be", "family": "dipole layers between amorphous silica and largely crystalline hafnia", "design": {"dopant": "Be", "codopant": "Ga", "share": 75}, "added_cations_1e14_per_cm2": {"Be": 1.81, "Ga": 5.44}, "method": "Learned potentials made this structure. NEP89 quenched the two films, and PET-MAD relaxed them, and then, with every mass set to 25 u, melted the middle of the stack at 5000 K, held it at 3200 K for 4.5 ps, cooled it to 1400 K in 9 ps and then to 100 K, and relaxed it. r²SCAN at 500 eV (PAW, Γ point, dipole correction) then relaxed it for up to 12 steps, towards 0.12 eV/Å. Atoms tagged 0 stayed where the potentials put them, and those tagged 2 moved as one body. The undoped stacks' and crystalline oxides' values were calculated beforehand in the DFT code, with the same PAW files. A threshold shift is the vacuum step of a blank, which is the same stack with a layer of HfO₂, less this stack's.", "check_against_measurements": "This method missed its check: for six elements, differences between mean shifts were 0.32 V off, where 0.25 was allowed and predicting no change gives 0.44. That supports a large change's direction, and not its size. The other quantities are unchecked. No measured shift was compared for Be. No measured shift was compared for Ga.", "limits": "There is no silicon channel, gate metal or fixed charge, and the layer was put at the interface by hand. The potentials have no explicit long-range electrostatics. PET-MAD's energies favour large dipoles more than r²SCAN's do, so it probably exaggerates differences between layers. The slab's free faces can set its gap. The melt's height is fixed by an assumed volume for each oxide, which the added thickness mostly repeats.", "note": "This is one small glass. Its step scatters from glass to glass by 0.6 to 1.2 V, depending on the layer, so only the mean of many is a prediction. A state's shares are as the DFT code divides it among the atoms, and another division would give other shares.", "zero_of_the_shifts": "The blank only adds HfO₂ to HfO₂, which should shift nothing, yet its vacuum step lies 0.26 ± 0.05 V from that of the stack with no layer, for an unknown cause. So the zero of these shifts is unsure by about that much, and those from the blank were mostly more negative than the measured ones.", "threshold_shift_of_all_cells_V": {"mean": 0.163, "standard_error": 0.08, "cells": 128, "mean_from_the_stack_with_no_layer": 0.428}, "r2SCAN": {"vacuum_step_hafnia_less_silica_eV": -2.429, "slab_gap_eV": 3.637, "highest_filled_state_shares": {"O": 0.96, "Si": 0.03, "Hf": 0.0, "Ga": 0.02, "Be": 0.0}, "lowest_empty_state_shares": {"O": 0.55, "Si": 0.03, "Hf": 0.24, "Ga": 0.17, "Be": 0.01}, "threshold_shift_V": 1.259, "largest_force_left_eV_per_angstrom": 0.145, "dopants": {"Be": {"effective_coordination_number": 3.2, "oxygen_bond_angstrom": 1.576, "share_of_its_oxygens_on_Si": 0.29, "share_of_its_oxygens_on_Hf": 0.57}, "Ga": {"effective_coordination_number": 3.89, "oxygen_bond_angstrom": 1.837, "share_of_its_oxygens_on_Si": 0.5, "share_of_its_oxygens_on_Hf": 0.5}}, "Si_O_Si_bridges": 40, "oxygens_on_one_Si": 16, "O_O_bonds": 0}, "structure_from_the_learned_potentials": {"cell_angstrom": [10.5, 10.5, 28.0], "elements": "O O O O O Si Si O O O O O O O Si O O Si O O O Si Si Si Si O O Si O O O Si O Si O O O O O O O Si O O O Si O Si O O Si Si O O Si O Si O O Si Si O O O Si O Si O O Si O Si Hf Hf Hf Hf Hf O O O O Hf O O Hf O Hf Hf Hf O O O O Hf O Hf O O O O O O O O O O O O O O O Hf Hf O Hf O Hf O O O Hf O Hf O O O O Hf O Hf O Hf Hf Hf O O O O O O O O O Hf O Ga Ga Ga O Ga Ga O O O O O O O O Be O Ga Be", "tags": "1110111100111110000111101000101100000110110110000100000100101100011000012121212121222121221112221112222122112112122122121111221111112122122122111111111111111111111", "positions_angstrom": [[5.506, 10.107, 14.044], [1.914, 5.379, 12.204], [2.352, 4.551, 9.825], [6.349, 4.383, 5.627], [6.869, 8.904, 9.247], [3.098, 4.994, 11.184], [0.627, 6.352, 12.48], [4.318, 6.054, 10.866], [3.03, 7.819, 5.979], [0.044, 4.913, 8.357], [0.178, 0.402, 9.588], [5.978, 4.085, 10.376], [8.029, 0.472, 10.616], [3.848, 3.748, 11.915], [5.171, 0.565, 15.3], [4.617, 9.996, 6.148], [5.6, 1.878, 5.633], [1.66, 4.864, 8.414], [2.139, 3.711, 7.381], [1.753, 1.273, 14.048], [6.929, 6.105, 11.606], [5.139, 2.996, 11.225], [2.566, 9.79, 8.893], [7.954, 4.515, 5.891], [5.885, 5.699, 10.426], [3.749, 8.804, 8.328], [10.024, 2.492, 7.313], [2.183, 3.877, 5.76], [4.524, 1.998, 10.144], [4.959, 3.397, 7.706], [2.973, 8.833, 13.03], [8.194, 5.585, 12.501], [3.728, 3.622, 5.331], [8.817, 10.15, 6.027], [9.662, 0.844, 5.296], [1.021, 2.878, 5.165], [1.15, 9.013, 8.326], [5.925, 2.323, 12.457], [6.318, 6.376, 9.05], [2.187, 6.271, 7.818], [9.662, 5.934, 11.905], [0.412, 0.823, 13.28], [5.723, 0.973, 8.106], [9.306, 8.693, 9.876], [2.561, 9.616, 10.521], [6.803, 7.678, 8.178], [1.872, 5.429, 5.352], [10.202, 9.527, 8.81], [5.679, 7.827, 7.009], [0.707, 10.023, 12.424], [5.149, 3.364, 6.079], [10.038, 2.383, 5.685], [9.385, 9.998, 7.528], [8.171, 4.303, 7.507], [5.798, 0.552, 6.524], [3.088, 0.839, 8.422], [9.48, 3.697, 8.255], [8.848, 3.365, 5.145], [8.114, 3.973, 12.65], [4.233, 8.568, 6.814], [7.9, 9.375, 10.454], [9.197, 3.123, 9.718], [7.244, 10.468, 6.144], [8.555, 5.945, 5.375], [9.135, 7.288, 6.094], [0.482, 6.332, 14.09], [4.447, 1.861, 8.549], [8.223, 7.359, 7.453], [0.26, 7.228, 6.272], [1.817, 6.752, 6.307], [8.934, 8.699, 5.292], [1.866, 9.053, 11.857], [0.978, 1.405, 22.419], [5.003, 4.711, 18.695], [3.573, 3.156, 21.334], [0.119, 8.601, 18.743], [8.821, 6.655, 21.311], [3.963, 9.939, 19.124], [2.456, 4.904, 21.038], [6.284, 6.403, 18.47], [7.701, 4.906, 21.026], [2.836, 10.169, 17.556], [4.943, 3.16, 22.807], [7.386, 10.15, 22.844], [6.238, 1.404, 22.43], [1.005, 3.13, 18.593], [3.574, 6.657, 21.331], [9.008, 2.673, 13.825], [8.819, 10.155, 21.31], [2.13, 3.153, 22.855], [7.809, 6.204, 13.962], [8.862, 5.105, 17.178], [2.636, 1.733, 17.072], [6.238, 4.905, 22.427], [10.188, 3.155, 22.786], [0.982, 4.903, 22.421], [6.267, 0.547, 16.461], [4.624, 2.095, 14.968], [10.024, 3.598, 15.175], [4.983, 1.412, 20.849], [4.983, 8.406, 20.847], [7.387, 6.656, 22.842], [2.128, 6.656, 22.848], [3.021, 6.804, 15.264], [7.702, 8.405, 21.023], [10.23, 1.409, 20.829], [6.363, 3.566, 17.852], [9.025, 3.231, 19.046], [10.231, 8.409, 20.831], [9.137, 10.164, 19.148], [3.945, 5.144, 17.052], [6.239, 8.403, 22.426], [8.012, 6.931, 17.594], [7.386, 3.156, 22.844], [0.982, 8.406, 22.418], [4.119, 8.295, 17.076], [3.571, 10.158, 21.33], [4.942, 10.158, 22.802], [3.806, 6.657, 19.163], [2.127, 10.156, 22.851], [2.558, 6.752, 17.463], [9.07, 6.708, 19.194], [8.054, 3.246, 17.027], [8.985, 1.404, 17.117], [10.189, 6.656, 22.785], [4.942, 6.657, 22.807], [2.426, 3.974, 14.898], [5.198, 8.238, 18.759], [5.614, 7.563, 14.095], [3.944, 8.486, 14.635], [9.642, 0.785, 14.303], [10.471, 4.958, 18.65], [8.819, 3.156, 21.311], [10.199, 1.459, 18.782], [2.455, 1.408, 21.036], [10.23, 4.904, 20.833], [7.375, 2.818, 15.102], [2.457, 8.409, 21.037], [4.981, 4.91, 20.848], [1.134, 0.006, 18.673], [10.186, 10.161, 22.784], [7.702, 1.405, 21.032], [6.925, 8.768, 17.876], [8.036, 10.045, 16.742], [5.396, 4.919, 14.358], [6.937, 8.901, 13.578], [2.693, 2.179, 15.247], [9.524, 1.503, 10.421], [7.895, 9.132, 15.086], [0.773, 4.925, 15.159], [3.797, 5.142, 15.206], [9.382, 8.394, 17.179], [7.479, 8.779, 11.904], [3.622, 3.306, 19.157], [1.084, 6.713, 18.966], [1.063, 7.672, 11.667], [1.081, 5.386, 16.918], [3.712, 10.342, 15.668], [1.617, 8.568, 17.245], [6.298, 6.196, 14.045], [10.263, 1.975, 12.236], [5.902, 3.178, 14.026], [2.49, 2.776, 18.267]]}, "structure_after_r2SCAN": {"cell_angstrom": [10.5, 10.5, 28.0], "elements": "O O O O O Si Si O O O O O O O Si O O Si O O O Si Si Si Si O O Si O O O Si O Si O O O O O O O Si O O O Si O Si O O Si Si O O Si O Si O O Si Si O O O Si O Si O O Si O Si Hf Hf Hf Hf Hf O O O O Hf O O Hf O Hf Hf Hf O O O O Hf O Hf O O O O O O O O O O O O O O O Hf Hf O Hf O Hf O O O Hf O Hf O O O O Hf O Hf O Hf Hf Hf O O O O O O O O O Hf O Ga Ga Ga O Ga Ga O O O O O O O O Be O Ga Be", "tags": "1110111100111110000111101000101100000110110110000100000100101100011000012121212121222121221112221112222122112112122122121111221111112122122122111111111111111111111", "positions_angstrom": [[5.718, 10.328, 13.792], [1.816, 5.445, 12.091], [2.366, 4.501, 9.799], [6.349, 4.383, 5.627], [6.861, 8.893, 9.259], [3.052, 5.003, 11.156], [0.64, 6.581, 12.265], [4.242, 6.104, 10.86], [3.03, 7.819, 5.979], [0.044, 4.913, 8.357], [0.151, 0.395, 9.606], [5.907, 4.164, 10.284], [7.991, 0.462, 10.578], [3.829, 3.762, 11.88], [5.324, 0.9, 14.937], [4.617, 9.996, 6.148], [5.6, 1.878, 5.633], [1.66, 4.864, 8.414], [2.139, 3.711, 7.381], [1.504, 1.473, 14.158], [6.773, 6.154, 11.685], [5.133, 3.043, 11.145], [2.569, 9.845, 8.822], [7.954, 4.515, 5.891], [5.792, 5.757, 10.408], [3.749, 8.804, 8.328], [10.024, 2.492, 7.313], [2.183, 3.877, 5.76], [4.506, 2.013, 10.108], [4.959, 3.397, 7.706], [3.049, 9.203, 12.892], [8.287, 5.836, 12.366], [3.728, 3.622, 5.331], [8.817, 10.15, 6.027], [9.662, 0.844, 5.296], [1.021, 2.878, 5.165], [1.15, 9.013, 8.326], [6.097, 2.507, 12.318], [6.323, 6.4, 9.068], [2.187, 6.271, 7.818], [9.652, 6.311, 11.644], [0.263, 0.827, 13.354], [5.723, 0.973, 8.106], [9.316, 8.673, 9.85], [2.544, 9.883, 10.451], [6.803, 7.678, 8.178], [1.872, 5.429, 5.352], [10.202, 9.527, 8.81], [5.679, 7.827, 7.009], [0.649, 10.031, 12.524], [5.149, 3.364, 6.079], [10.038, 2.383, 5.685], [9.385, 9.998, 7.528], [8.171, 4.303, 7.507], [5.798, 0.552, 6.524], [3.09, 0.88, 8.307], [9.48, 3.697, 8.255], [8.848, 3.365, 5.145], [8.393, 4.224, 12.432], [4.233, 8.568, 6.814], [7.926, 9.365, 10.425], [9.191, 3.13, 9.72], [7.244, 10.468, 6.144], [8.555, 5.945, 5.375], [9.135, 7.288, 6.094], [0.434, 6.636, 13.861], [4.445, 1.882, 8.505], [8.223, 7.359, 7.453], [0.26, 7.228, 6.272], [1.817, 6.752, 6.307], [8.934, 8.699, 5.292], [1.892, 9.271, 11.78], [1.227, 2.01, 22.012], [5.247, 5.307, 18.305], [3.821, 3.76, 20.927], [0.324, 9.123, 18.357], [9.07, 7.26, 20.904], [4.224, 10.49, 18.72], [2.705, 5.509, 20.631], [6.5, 6.989, 17.827], [7.95, 5.511, 20.619], [3.027, 10.704, 17.228], [5.192, 3.764, 22.4], [7.634, 10.754, 22.437], [6.486, 2.009, 22.023], [1.222, 3.718, 18.213], [3.822, 7.262, 20.924], [9.059, 2.931, 13.689], [9.068, 10.76, 20.903], [2.378, 3.758, 22.448], [7.838, 6.416, 13.808], [9.05, 5.721, 16.77], [2.846, 2.244, 16.785], [6.487, 5.51, 22.02], [10.436, 3.76, 22.379], [1.231, 5.508, 22.014], [6.498, 0.951, 16.014], [4.692, 2.406, 14.621], [10.101, 3.921, 14.974], [5.231, 2.016, 20.442], [5.232, 9.01, 20.44], [7.635, 7.26, 22.435], [2.377, 7.26, 22.44], [3.071, 7.166, 14.942], [7.951, 9.009, 20.616], [10.478, 2.013, 20.422], [6.573, 4.112, 17.527], [9.248, 3.835, 18.674], [10.479, 9.014, 20.424], [9.374, 10.759, 18.75], [4.108, 5.611, 16.702], [6.488, 9.008, 22.019], [8.197, 7.614, 16.912], [7.635, 3.761, 22.437], [1.23, 9.011, 22.011], [4.377, 8.748, 16.66], [3.82, 10.763, 20.923], [5.191, 10.763, 22.395], [4.079, 7.218, 18.788], [2.376, 10.761, 22.444], [2.769, 7.248, 17.134], [9.294, 7.38, 18.692], [8.277, 3.853, 16.724], [9.158, 1.993, 16.806], [10.437, 7.261, 22.378], [5.191, 7.262, 22.4], [2.488, 4.292, 14.635], [5.486, 8.802, 18.34], [5.614, 7.763, 13.744], [4.101, 8.812, 14.428], [9.43, 0.82, 14.361], [10.612, 5.598, 18.272], [9.068, 3.761, 20.904], [10.466, 2.042, 18.386], [2.703, 2.012, 20.629], [10.479, 5.508, 20.426], [7.448, 3.264, 14.881], [2.706, 9.014, 20.63], [5.229, 5.515, 20.441], [1.355, 0.546, 18.327], [10.435, 10.766, 22.377], [7.95, 2.01, 20.625], [7.25, 9.426, 17.694], [8.33, 10.61, 16.38], [5.374, 5.208, 13.952], [7.069, 8.959, 13.544], [2.77, 2.491, 14.936], [9.474, 1.496, 10.389], [7.79, 8.931, 15.218], [0.863, 5.259, 14.924], [3.851, 5.506, 14.884], [9.699, 9.067, 16.734], [7.669, 8.743, 11.898], [3.854, 3.897, 18.786], [1.34, 7.253, 18.64], [1.265, 7.824, 11.469], [1.256, 5.903, 16.591], [3.836, 10.769, 15.313], [1.868, 9.07, 16.909], [6.293, 6.412, 13.45], [10.155, 1.917, 12.237], [5.97, 3.511, 13.808], [2.709, 3.37, 17.91]]}, "run_times": ["melt and quench of 2 cells with the learned potential PET-MAD, 64 runs (163 atoms): 2,956 to 6,486 s each on 4 vCPUs (AMD EPYC).", "r²SCAN relaxation, 128 runs (163 atoms): 114 to 1,093 s each on 16 vCPUs (AMD EPYC, Intel Xeon).", "HSE06 single point, 4 runs (163 atoms): 380 to 1,127 s each on 16 vCPUs (AMD EPYC, Intel Xeon)."]}